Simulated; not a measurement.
{"formula": "Sr3Pd2As4", "space_group": "C2/m", "property": "optical response and colour of a metal", "method": {"name": "r²SCAN", "program": "dft", "known_error": "In our tests on 21 metals, its reflectance near 633 nm missed the measured one by 4 percentage points in the median, but by 19 to 28 in copper, TiN and AuAl₂, and in an earlier test by 38 in VN."}, "notes": ["The spectrum is that of independent particles, without local fields or spin–orbit coupling. The free electrons' damping isn't calculated, but taken as 0.1 eV. The transitions between bands are smeared by 0.1 eV, and their lifetimes, which would smooth peaks and dips, are left out.", "A reflectance is a flat surface's at normal incidence, and the colour is that of its mirror reflection in daylight. They and ε are means over polarisations. The film is free-standing and has that mean ε, and the sunlight is AM1.5G. The sphere is far smaller than the wavelength, and a value for a range is a mean over photon energy.", "The lowest plasmon is taken as the first energy at which ε₁ rises through zero with an ε₂ under 2, or under 5 if that zero is sharp. The strongest peak of energy loss can lie far higher. Over 8 eV ε₁ often grazes zero, so the plasmon can be many eV wide, and another zero could have counted. Its energy hasn't been tested against measurement."], "structure": {"cell": {"a": 11.474, "b": 4.443, "c": 8.546, "beta": 98.69}, "sites": [["Sr", "2a", 0, 0, 0], ["Sr", "4i", 0.3368, 0, 0.3346], ["Pd", "4i", 0.3896, 0, 0.7185], ["As", "4i", 0.0572, 0, 0.3846], ["As", "4i", 0.2792, 0, 0.941]], "relaxed_in": "r²SCAN", "starting_structure": "a calculated one from the Alexandria database"}, "values": {"unscreened_plasma_energy_of_free_electrons_eV": 3.12, "least_unscreened_plasma_energy_over_polarisations_eV": 1.65, "polarisation_of_plasmon_and_onset": "in the direction in which the crystal conducts best", "lowest_plasmon_eV": 13.35, "interband_onset_eV": null, "reflectance_percent": {"450 nm": 39, "550 nm": 42, "633 nm": 40, "650 nm": 40}, "permittivity_at_633_nm": {"ε1": 10, "ε2": 14}, "interband_ε2": {"0.5 eV": 9.5, "0.75 eV": 3.9, "1 eV": 4.7, "1.25 eV": 5.2, "1.5 eV": 5.6, "2 eV": 14, "3 eV": 9.7, "5 eV": 5.6}, "colour_CIELAB": {"L*": 70, "a*": -2, "b*": 3, "C*": 3}, "sunlight_absorbed_by_an_opaque_piece_percent": 61, "daylight_through_a_10_nm_film_percent": 31, "width_of_hyperbolic_range_eV": 0.41, "absorption_of_a_small_sphere_in_water_um2_per_um3": {"400 to 700 nm": 13, "700 to 1350 nm": 5.8}, "mean_interband_ε2_from_800_to_2500_nm": 5.2}, "ground_state": {"method": "r²SCAN", "program": "dft", "energy_above_hull_meV_per_atom": 7, "magnetic_order": "none"}, "notes_on_the_results": {"notes": ["The free electrons' plasma energy is 3.12 eV (4.2 along b, 2.9 at 32° from a and 1.7 at 41° from c). The plasmon is given for light polarised in the direction in which the crystal conducts best. That polarisation's ε₁ first rises through zero at 1.24 eV, but with an ε₂ of 7.1 that is too damped to count as a plasmon. The lowest zero that is sharp, or has little loss, is the plasmon at 13.35 eV.", "Up to 8 eV, the mean ε₂ of the transitions between bands has a local peak of 14 at 2.2 eV. For light polarised in the direction in which the crystal conducts best, the ε₂ of the transitions between bands is already over 1 at 0.3 eV, the lowest energy that is looked at, so no onset is given. A clear window, in which it stays under 1 just above the plasmon, is looked for only where the plasmon lies under 5 eV.", "At 633 nm, by axis, ε is 6.9 + 14i along b, 8.2 + 5.1i at 31° from a and 15 + 22i at 22° from c. Depending on the polarisation, the reflectance runs from 28 to 50%, a contrast of 22 points.", "Between 0.5 and 5 eV, a small sphere of it in water absorbs with its most prominent peak at 1.14 eV, where its cross-section for each volume is 8.0 μm² per μm³ and ε is −2.9 + 7.1i for the polarisation that absorbs most. By 5 eV that cross-section has risen further, to 59. The sphere's plasmon needs ε₁ near −3.5 and a small ε₂.", "From 0.61 eV to 1.02 eV the crystal is hyperbolic: ε₁ is negative for one polarisation and positive for another, and in both larger in size than ε₂. The loss matters least at 0.83 eV, where ε is −20 + 8.2i along b and 8.7 + 4.9i perpendicular to the ab plane. Its lower end is set by the positive ε₁, and just beyond it ε is 3.6 + 3.6i at 24° from c. Its upper end is set by the negative ε₁, and just beyond it ε is −7.1 + 7.2i along b."]}, "run_times": {"this_property": ["r²SCAN single point with independent-particle optics (9 atoms, 300 k-points, 150 bands, k·p interpolation between the k-points): 2.6 min on 4 vCPUs (AMD EPYC)."]}}